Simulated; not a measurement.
{"formula": "AgCu2PuCl8", "space_group": "P-1", "property": "relaxed structure and formation energy", "method": {"name": "r²SCAN+rVV10", "program": "dft", "known_error": "On compounds of Pa to Cm in our tests, with or without rVV10, it missed over 50 measured formation enthalpies by 0.07 to 0.08 eV per atom and 147 volumes by 2.2% on average."}, "notes": ["A learned potential took the relaxation's first steps, and DFT finished it. No distortion of lower symmetry was looked for, except any that an order of spins or orbitals brings, so the crystal may be unstable against one.", "The values with spin–orbit coupling rest on a further run, with no atom moved and the spins started along c. All the others leave it out. With Pa to Cm we haven't tested the coupling's effect on the formation energy against measurement, and it can differ much between functionals and between programs.", "The hull is built from a list of measured and predicted phases of these elements, in the same method. Most of those were relaxed by a learned potential and then loosely by DFT, which in a few left the potential's cell as it was.", "In our tests the cohesive energies of 22 transition metals missed by 0.4 eV per atom on average, and a compound carries its elements' errors in proportion.", "In our tests the cohesive energies of Th to Cm missed by up to 1 eV per atom.", "The density takes Pu's mass number as 244.", "A label such as Cl1 counts that element's sites, in the structure's order.", "Our list of phases has no other structure of this formula, so none was compared.", "r²SCAN binds monovalent Cu in halides too weakly against divalent Cu and the metal, by 0.3 to 0.5 eV for each Cu atom in our tests against measurement. So it makes the real CuCl, CuBr and CuI unstable, and halides with less Cu too stable.", "A partly filled 5f shell has several states in r²SCAN, and a calculation can end in one that is up to 0.1 eV per atom above the lowest, with another gap and another ranking of the magnetic orders.", "The moments on plutonium are the spins alone, without the orbital moment, which opposes the spin and is usually as large or larger. The real moments on plutonium, and their order, may be quite different, or they may vanish.", "Plutonium has no stable isotope, so this crystal is radioactive.", "r²SCAN+rVV10 can choose the wrong magnetic order, or give one to a crystal that really has none."], "values": {"formation_energy_eV_per_atom": -1.29, "energy_above_hull_meV_per_atom": 62, "cohesive_energy_eV_per_atom": 3.43, "band_gap_eV": 0.29, "gap_is_direct": false, "least_direct_gap_eV": 0.36, "density_g_per_cm3": 4.32, "volume_Å3_per_atom": 24.41, "magnetic_order": "ferrimagnetic", "kind_of_order_is_decided_in_this_method": true, "net_moment_μB_per_formula_unit": 3.0, "formation_energy_with_spin_orbit_eV_per_atom": -1.298, "band_gap_with_spin_orbit_eV": 0.3, "dimensions_of_bonding": 3, "is_polar": false, "nearest_neighbours_Å": {"Cu–Cl": 2.24, "Pu–Cl": 2.58, "Ag–Cl": 2.61}, "neighbours": {"Ag": "6 Cl (2 at 2.61, 2 at 2.72 and 2 at 2.89 Å) [AgCl₆ octahedron, uneven bonds, angles 84 to 96°]", "Cu": "4 Cl at 2.24 to 2.35 Å and 1 Cu at 2.94 Å [CuCl₄ tetrahedron, angles 99 to 128°]", "Pu": "6 Cl (2 at 2.58, 2 at 2.61 and 2 at 2.66 Å) [PuCl₆ octahedron, angles 87 to 93°]", "Cl1": "1 Pu at 2.58 Å and 1 Ag at 2.61 Å", "Cl2": "1 Cu at 2.35 Å, 1 Pu at 2.66 Å and 1 Ag at 2.89 Å", "Cl3": "1 Cu at 2.26 Å and 1 Pu at 2.61 Å", "Cl4": "2 Cu at 2.24 and 2.27 Å (81° apart) and 1 Ag at 2.72 Å"}, "shortest_distances_of_other_pairs_Å": {"Ag–Pu": 3.88}, "lowest_mixture_of_other_formulas": [{"formula": "CuCl2", "space_group": "C2/m", "share_of_atoms": 0.5, "formation_energy_eV_per_atom": -0.804, "structure_is_from": "the Materials Project"}, {"formula": "PuCl3", "space_group": "P6_3/m", "share_of_atoms": 0.333, "formation_energy_eV_per_atom": -2.514, "structure_is_from": "the Materials Project"}, {"formula": "AgCl", "space_group": "Fm-3m", "share_of_atoms": 0.167, "formation_energy_eV_per_atom": -0.673, "structure_is_from": "the Materials Project"}], "energy_above_that_mixture_meV_per_atom": 62}, "structure": {"cell": {"a": 6.203, "b": 6.605, "c": 7.766, "alpha": 72.28, "beta": 89.17, "gamma": 75.62}, "sites": [["Ag", "1a", 0, 0, 0], ["Cu", "2i", 0.4404, 0.3669, 0.1739], ["Pu", "1b", 0, 0, 0.5], ["Cl", "2i", 0.1023, 0.2297, 0.6874], ["Cl", "2i", 0.0957, 0.2767, 0.1988], ["Cl", "2i", 0.4045, 0.7456, 0.5404], ["Cl", "2i", 0.4213, 0.7317, 0.0648]], "relaxed_in": "r²SCAN+rVV10", "before_relaxation": {"source": "a calculated one from the Alexandria database", "space_group": "P-1", "cell": {"a": 6.584, "b": 6.886, "c": 8.007, "alpha": 72.59, "beta": 88.29, "gamma": 78.24}, "sites": [["Ag", "1a", 0, 0, 0], ["Cu", "2i", 0.4591, 0.3698, 0.1809], ["Pu", "1b", 0, 0, 0.5], ["Cl", "2i", 0.1139, 0.197, 0.7012], ["Cl", "2i", 0.1509, 0.2455, 0.2265], ["Cl", "2i", 0.3583, 0.7386, 0.5599], ["Cl", "2i", 0.3756, 0.7213, 0.0487]]}}, "notes_on_the_results": {"notes": ["Through its 6 Cl, Ag shares edges with 2 Pu, and corners with 6 Cu. Through its 4 Cl, Cu shares an edge with 1 Cu, and corners with 3 Ag and 2 Pu. Through its 6 Cl, Pu shares edges with 2 Ag, and corners with 4 Cu.", "The formation energy is relative to fcc Ag, fcc Cu, distorted δ-Pu (not its usual form, antiferromagnetic in r²SCAN+rVV10, unlike the real metal) and Cl₂ molecules.", "The band gap is indirect, from a point near k = (0.45, 0.13, −0.13) to a point near k = (0.16, 0.31, 0.25). Both edges of the gap belong to the majority spin. The least direct gap within one spin lies at the zone-boundary point k = (0.5, 0.5, 0). r²SCAN puts the filled 5f levels of plutonium too high and the empty ones too low, so the real gap may be much wider than r²SCAN's, as it was by 1.5 to 2 eV in our tests of three dioxides. Here k is in the reciprocal axes of the conventional cell.", "Spin–orbit coupling changes the gap by at most a third, and on average narrows the direct gaps by under a third of the least one, so the bands are taken not to be inverted by it."]}, "run_times": {"relaxation_and_ground_state": ["The learned potential PET-OMat, first guess at the structure, which DFT may not use (12 atoms): 9 s on 4 vCPUs (Intel Xeon).", "r²SCAN+rVV10 single point, 25 runs (spin-polarised): from 15 s (12 atoms, 48 k-points, light settings) to 2.8 min (24 atoms, 36 k-points, light settings) on 16 vCPUs, summing to 26 min.", "r²SCAN+rVV10 relaxation, 4 runs (12 atoms, spin-polarised): from 2.4 min (72 k-points, 2 steps) to 16 min (140 k-points, 15 steps) on 16 vCPUs, summing to 26 min.", "r²SCAN+rVV10 single point with band energies, 4 runs (12 atoms, spin-polarised): from 64 s (48 k-points, bands at 19 k-points) to 2.6 min (140 k-points, bands at 99 k-points) on 16 vCPUs (Intel Xeon), summing to 8.5 min.", "r²SCAN+rVV10+SOC single point with band energies, 2 runs (12 atoms, 48 k-points): 8.4 min (with a search for the band edges over many further k-points) and 14 min (bands at 19 k-points) on 16 vCPUs.", "Together these used 22 vCPU-hours."]}}